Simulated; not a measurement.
{"formula": "Zr5GaSb2", "space_group": "I4/mcm", "property": "optical response and colour of a metal", "method": {"name": "r²SCAN", "program": "dft", "known_error": "In our tests on 21 metals, its reflectance near 633 nm missed the measured one by 4 percentage points in the median, but by 19 to 28 in copper, TiN and AuAl₂, and in an earlier test by 38 in VN."}, "notes": ["The spectrum is that of independent particles, without local fields or spin–orbit coupling. The free electrons' damping isn't calculated, but taken as 0.1 eV. The transitions between bands are smeared by 0.1 eV, and their lifetimes, which would smooth peaks and dips, are left out.", "A reflectance is a flat surface's at normal incidence, and the colour is that of its mirror reflection in daylight. They and ε are means over polarisations. The film is free-standing and has that mean ε, and the sunlight is AM1.5G. The sphere is far smaller than the wavelength, and a value for a range is a mean over photon energy. The dip is the lowest clear local minimum from 390 to 750 nm, and its place is only rough.", "The lowest plasmon is taken as the first energy at which ε₁ rises through zero with an ε₂ under 2, or under 5 if that zero is sharp. The strongest peak of energy loss can lie far higher. Over 8 eV ε₁ often grazes zero, so the plasmon can be many eV wide, and another zero could have counted. Its energy hasn't been tested against measurement."], "values": {"unscreened_plasma_energy_of_free_electrons_eV": 2.82, "least_unscreened_plasma_energy_over_polarisations_eV": 1.97, "polarisation_of_plasmon_and_onset": "along c", "lowest_plasmon_eV": 17.23, "interband_onset_eV": null, "reflectance_percent": {"450 nm": 41, "550 nm": 44, "633 nm": 48, "650 nm": 50}, "permittivity_at_633_nm": {"ε1": 0.18, "ε2": 15}, "dip_in_reflectance": {"wavelength_nm": 410, "reflectance_percent": 38}, "interband_ε2": {"0.5 eV": 68, "0.75 eV": 49, "1 eV": 33, "1.25 eV": 26, "1.5 eV": 18, "2 eV": 14, "3 eV": 11, "5 eV": 9.4}, "colour_CIELAB": {"L*": 73, "a*": 2, "b*": 4, "C*": 4}, "sunlight_absorbed_by_an_opaque_piece_percent": 47, "daylight_through_a_10_nm_film_percent": 33, "width_of_hyperbolic_range_eV": 0.0, "absorption_of_a_small_sphere_in_water_um2_per_um3": {"400 to 700 nm": 17, "700 to 1350 nm": 6.3}, "mean_interband_ε2_from_800_to_2500_nm": 37}, "structure": {"cell": {"a": 11.115, "c": 5.538}, "sites": [["Zr", "4b", 0, 0.5, 0.25], ["Zr", "16k", 0.0759, 0.213, 0], ["Ga", "4a", 0, 0, 0.25], ["Sb", "8h", 0.1635, 0.6635, 0]], "relaxed_in": "r²SCAN", "starting_structure": "a guess, made by putting other elements into a known structure and scaling its cell"}, "ground_state": {"method": "r²SCAN", "program": "dft", "energy_above_hull_meV_per_atom": 0, "magnetic_order": "none"}, "notes_on_the_results": {"notes": ["The free electrons' plasma energy is 2.82 eV (2.0 across c and 4.0 along c). The plasmon is given for light polarised along c, where the crystal conducts best. That polarisation's ε₁ first rises through zero at 1.96 eV, but with an ε₂ of 13 that is too damped to count as a plasmon. The lowest zero that is sharp, or has little loss, is the plasmon at 17.23 eV.", "For light polarised along c, the ε₂ of the transitions between bands is already over 1 at 0.3 eV, the lowest energy that is looked at, so no onset is given. A clear window, in which it stays under 1 just above the plasmon, is looked for only where the plasmon lies under 5 eV.", "The absorption of a small sphere of it in water has no strong, clear peak between 0.5 and 5 eV, but rises to 46 μm² per μm³ by 5 eV. The sphere's plasmon needs ε₁ near −3.5 and a small ε₂.", "From 4.60 eV to 5.88 eV, ε₁ is negative for one polarisation and positive for another, and that is the widest of several such stretches. But to count as hyperbolic it has to be larger in size than ε₂ in both, and no such range is 0.05 eV wide. Within that stretch it comes nearest at 5.48 eV, where ε is 2.6 + 10i across c and −1.7 + 9.1i along c."]}, "run_times": {"this_property": ["r²SCAN single point with independent-particle optics (16 atoms, 180 k-points, 90-point k-mesh for the optics, 251 bands, k·p interpolation between the k-points): 1.9 min on 4 vCPUs (Intel Xeon)."]}}